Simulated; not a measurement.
{"formula": "FeRhPt4", "space_group": "P-1", "property": "magnetic ground state among collinear orders", "method": {"name": "r²SCAN", "program": "dft", "known_error": "On metals of V to Ni other than oxides and halides in our tests, it told rightly whether a magnet has a net moment or is an antiferromagnet in 82 of 96, made strong magnets' net moments 14% too large on average, and gave moments to 13 of 22 that have no magnetic order. Its competing phases and elements may have used any of our builds. Put on one zero, their energies agreed within 0.13 meV per atom in nine of ten, but about one magnetic run in fifty ended in another state."}, "notes": ["The moments are spins alone, and a site's is that within a sphere whose radius is about 0.4 of its atom's shortest bond.", "A label such as Pt1 counts that element's sites, in the structure's order.", "The values with spin–orbit coupling rest on a further run, with no atom moved and the spins started along c. All the others leave it out.", "Moments that are too large can reverse the polarisation's sign, as they do in iron.", "r²SCAN puts the magnetic metals Cr, Fe and Co too low in energy beside many of their compounds, so one that has been made can seem unstable, most of all where that element is among its competing phases.", "In our tests r²SCAN made most magnetic metals' net moments too large, a few by over half. A weak moment can be several times too large, and even a large one may not be real.", "The magnetic orders were compared without spin–orbit coupling, which is strong on Rh, and can change which is lowest."], "caution": "Some of these results are doubtful; see the notes after them.", "structure": {"cell": {"a": 5.301, "b": 5.503, "c": 7.049, "alpha": 67.41, "beta": 70.19, "gamma": 75.97}, "sites": [["Fe", "2i", 0.2268, 0.2953, 0.0347], ["Rh", "2i", 0.102, 0.0257, 0.6437], ["Pt", "2i", 0.1111, 0.5316, 0.6433], ["Pt", "2i", 0.2147, 0.8008, 0.0259], ["Pt", "2i", 0.4467, 0.8646, 0.3], ["Pt", "2i", 0.446, 0.3654, 0.2973]], "relaxed_in": "r²SCAN", "starting_structure": "a calculated one from the Alexandria database"}, "values": {"magnetic_order": "ferromagnetic", "kind_of_order_is_decided_in_this_method": true, "net_moment_μB_per_formula_unit": 6.3, "magnetisation_T": 0.83, "site_moments_μB": {"Fe": 3.5, "Rh": 1.09, "Pt1": 0.46, "Pt2": 0.49, "Pt3": 0.49, "Pt4": 0.44}, "spin_polarisation_at_fermi_level_percent": -29, "with_spin_orbit": {"sizes_of_spin_moments_μB": {"Fe": 3.49, "Rh": 0.97, "Pt": 0.41}, "net_spin_moment_μB_per_formula_unit": 5.91}, "without_it_on_the_same_k_points": {"sizes_of_spin_moments_μB": {"Fe": 3.5, "Rh": 1.05, "Pt": 0.45}, "net_spin_moment_μB_per_formula_unit": 6.19}, "list_of_orders": [{"order": "parallel spins", "energy_meV_per_magnetic_atom": 0}, {"order": "spins opposed in none of the Fe–Fe pairs at 2.90 Å, none at 3.85 Å, none at 3.87 Å and half at 6.02 Å", "energy_meV_per_magnetic_atom": 39}, {"order": "spins opposed in none of the Fe–Fe pairs at 2.90 Å, none at 3.85 Å, none at 3.87 Å and all at 6.02 Å", "energy_meV_per_magnetic_atom": 79}, {"order": "spins opposed in none of the Fe–Fe pairs at 2.90 Å, all at 3.85 Å, all at 3.87 Å and none at 6.02 Å", "energy_meV_per_magnetic_atom": 100}, {"order": "spins opposed in all of the Fe–Fe pairs at 2.90 Å, none at 3.85 Å, all at 3.87 Å and none at 6.02 Å", "energy_meV_per_magnetic_atom": 117}]}, "ground_state": {"method": "r²SCAN", "program": "dft", "energy_above_hull_meV_per_atom": 66}, "notes_on_the_results": {"notes": ["By their coarse meshes of k-points, the list's energies can be several meV off.", "The polarisation is averaged over about 0.1 eV, and is negative since it favours the minority spin.", "This is the lowest state found from 19 collinear starts. The list's distances and energies, per Fe, are from rougher runs with fewer k-points, on the structure relaxed from parallel spins. With the two compared states relaxed and with the full k-points, the best other state of short period (spins opposed in none of the pairs at 2.90 Å, none at 3.85 Å, none at 3.87 Å and all at 6.02 Å) lies 72 meV per Fe higher. An order that turns over less often, as with two layers up and two down, or unevenly, as with one spin in four, lies closer to parallel spins, at +36 meV per Fe with the full k-points, but isn't counted as the best other state. The list leaves out further states, from +115 up."]}}